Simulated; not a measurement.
{"formula": "Zr5AlSb3", "space_group": "P6_3/mcm", "property": "surface energy and work function", "of": {"face": "(1 0 -1 0)", "termination": "Sb, with Zr at 0.41 Å beneath it as cut"}, "method": {"name": "r²SCAN on a slab", "program": "dft", "known_error": "In our r²SCAN tests, work functions were 0.2 eV too low on average and up to 0.7 (37 faces of 16 crystals), and five elements' mean surface energies within 21% of measurement; compounds' are untested."}, "notes": ["The surface stress is rough: in our test on one face of a metal, it went from 0.8 to 1.9 N/m with the mesh and the thickness.", "The cut breaks 23.6 Zr–Sb (2.97 to 3.06 Å) and 15.8 Zr–Zr (3.52 Å) bonds per nm², for the two new faces together.", "The slab is bare and stoichiometric. A learned potential (PET-OMat) chose its cut and starting positions, from which r²SCAN relaxed it. A reconstruction may have been missed, and no other thickness was tried.", "The values leave out spin–orbit coupling."], "values": {"surface_energy_J_per_m2": 1.19, "work_function_eV": 4.13, "tensile_surface_stress_averaged_over_directions_N_per_m": 2.3, "outer_atoms_move_out_from_slab_middle_A": {"Sb": 0.08}}, "structure": {"cell": {"a": 8.691, "c": 5.842}, "sites": [["Zr", "4d", "1/3", "2/3", 0], ["Zr", "6g", 0.2702, 0, 0.25], ["Al", "2b", 0, 0, 0], ["Sb", "6g", 0.6124, 0, 0.25]], "relaxed_in": "r²SCAN", "starting_structure": "a calculated one from the Materials Project", "slab": {"atoms": 36, "thickness_A": 15.1, "surface_cell": {"a": 5.84, "b": 8.69, "gamma": 90.0}}}, "ground_state": {"method": "r²SCAN", "program": "dft", "energy_above_hull_meV_per_atom": 0, "magnetic_order": "none"}, "run_times": {"this_property": ["The learned potential PET-OMat, first guess at the structure, which DFT may not use (18 atoms): 11 s on 4 vCPUs (Intel Xeon).", "The learned potential PET-OMat, screening and relaxations of candidate slabs, 4 runs: from 68 s (at most 166 atoms, 1 face) to 3.2 min (at most 112 atoms, 12 faces) on 16 vCPUs, summing to 7.3 min.", "r²SCAN relaxation in a fixed cell, 2 runs (cell with vacuum): 4 s (36 atoms, 35 k-points, 4 steps) and 10 s (72 atoms, 15 k-points, 10 steps) on one H100 GPU.", "r²SCAN single point, 3 runs: from 1.9 min (36 atoms, 70 k-points, cell with vacuum) to 3.0 min (36 atoms, 336 k-points) on 4 vCPUs, summing to 6.9 min.", "r²SCAN single point (72 atoms, 28 k-points, cell with vacuum): 6 s on one H100 GPU.", "r²SCAN relaxation in a fixed cell, 4 runs (cell with vacuum): from 40 s (36 atoms, 25 k-points, 6 steps) to 5.2 min (108 atoms, 12 k-points, 6 steps) on 16 vCPUs, summing to 11 min.", "r²SCAN single point, 7 runs: from 16 s (18 atoms, 588 k-points) to 4.0 min (108 atoms, 24 k-points, cell with vacuum) on 16 vCPUs, summing to 14 min.", "Together these used 9.3 vCPU-hours and 21 s of an H100.", "These runs were for 6 cuts of its faces together."]}}